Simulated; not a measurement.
{"formula": "Gd2RhAl3", "space_group": "P6_3/mmc", "property": "orbital make-up of the electronic states", "method": {"name": "r²SCAN, with Löwdin's projections of the states", "program": "our DFT code", "known_error": "In our tests on 61 crystals, our DFT code and VASP agreed within 0.05 eV on a centre and 1 point on a share nine times in ten, but another choice of orbitals often changes a share by 10 to 60% of itself, and typically moves a centre by 0.1 eV, or by 0.3 for an early metal's d and 0.7 for a metal's p."}, "notes": ["Our DFT code projects the states on free atoms' orbitals, made orthogonal by Löwdin's method, and our own script averages over energy, so counts and shares are approximate.", "A shell's centre is the mean energy of the middle 80% of its filled states, over all its element's atoms, and its marks are the means around their 10% and 90% points. Its count includes its share of the bonds, so a formally empty shell has one too.", "r²SCAN puts Gd's filled 4f states about 3 eV too high, and its empty ones too low.", "Energies are from the Fermi level, and states are counted down to −12 eV, or −17 for Gd 5d and Al 3p. A shell may have gaps between its marks, so its centre is a mean and needn't be a level. Weight in a distant band can pull a mark far out, and the centre too.", "Densities of states are of both spins, and are converged to about 5%, except beside narrow peaks and in dips. Those at the Fermi level are averaged over about 0.1 eV, so beside a steep edge they take in its tail.", "The rest of the states lies in shells that aren't named, such as most elements' outer s, or in no orbital, as between the atoms. Most metals' empty p shells aren't projected on, so their neighbours' counts and shares take in part of that weight.", "The d shell of Gd is wide enough to take in part of the neighbours' states, so its weight in the filled states and at the Fermi level can be too high.", "These states are calculated without spin–orbit coupling, which would split Gd 4f.", "The remaining notes are on the crystal's structure and ground state.", "r²SCAN can choose the wrong magnetic order in a metal."], "caution": "The crystal's structure or ground state is in some doubt; see the notes after the results.", "structure": {"cell": {"a": 5.575, "c": 8.677}, "sites": [["Gd", "4f", "1/3", "2/3", 0.0555], ["Rh", "2a", 0, 0, 0], ["Al", "6h", 0.8381, 0.6762, 0.25]], "relaxed_in": "r²SCAN", "starting_structure": "a calculated one from the Alexandria database"}, "values": {"filled_shells": {"Gd 5d": {"electrons_per_atom": 2.2, "centre_eV": -2.17, "lower_mark_eV": -5.5, "upper_mark_eV": -0.3}, "Gd 4f": {"electrons_per_atom": 7.0, "centre_eV": -5.23, "lower_mark_eV": -5.3, "upper_mark_eV": -5.2}, "Rh 4d": {"electrons_per_atom": 8.3, "centre_eV": -2.71, "lower_mark_eV": -4.1, "upper_mark_eV": -1.5}, "Al 3p": {"electrons_per_atom": 2.2, "centre_eV": -2.91, "lower_mark_eV": -6.5, "upper_mark_eV": -0.7}}, "states_at_the_fermi_level_per_eV_per_atom": 0.37, "mean_states_per_eV_per_atom_in_ranges_from_the_fermi_level": {"−1.5 to 0 eV": 0.57, "−0.3 to 0 eV": 0.43, "0 to 0.3 eV": 0.54, "0 to 1.5 eV": 0.65}, "shares_at_the_fermi_level_percent": {"Gd 5d": 42, "Al 3p": 28, "Rh 4d": 18, "Gd 4f": 2, "the rest": 9}, "states_at_the_fermi_level_per_eV_per_atom_of_its_element": {"Gd 5d": 0.47, "Gd 4f": 0.025, "Rh 4d": 0.4, "Al 3p": 0.21}}, "ground_state": {"method": "r²SCAN", "program": "our DFT code", "energy_above_hull_meV_per_atom": 0, "magnetic_order": "antiferromagnetic", "kind_of_order_is_decided_in_this_method": false}, "notes_on_the_results": {"notes": ["Within 1.5 eV of the Fermi level the density of states, per eV and atom and averaged over about 0.1 eV, is highest (0.98) at the upper end of that range. Within 1.5 eV of the Fermi level it is lowest (0.37) at −0.05 eV.", "The remaining notes are on the crystal's structure and ground state.", "The magnetic order is undecided, since the lowest states are too close to rank with confidence."]}, "run_times": {"this_property": ["Our DFT code, r²SCAN single point with density of states (24 atoms, 112 k-points, 672-point k-mesh for the density of states, spin-polarised): 5.2 min on 16 vCPUs (Intel Xeon)."]}}